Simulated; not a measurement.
{"formula": "C3H4Cl2CuN2S", "space_group": "P2_1/c", "property": "relaxed structure and formation energy", "method": {"name": "r²SCAN+rVV10", "program": "dft", "known_error": "On molecular and organic crystals with hydrogen in our tests, none with a Hubbard U, it put 14 formation energies 0.1 eV per atom below their measured enthalpies, and made volumes 5% too small, on average. Its competing phases and elements may have used any of our builds. Put on one zero, their energies agreed within 0.13 meV per atom in nine of ten, but about one magnetic run in fifty ended in another state."}, "notes": ["The hull is built from a list of measured and predicted phases of these elements, in the same method. Most of those were relaxed by a learned potential and then loosely by DFT, which in a few left the potential's cell as it was.", "In our tests the cohesive energies of 22 transition metals missed by 0.4 eV per atom on average, and a compound carries its elements' errors in proportion.", "The formation energy leaves out zero-point energy, which matters with so much hydrogen.", "An organic compound can lie far above the hull and still keep, since its bonds change only over high barriers.", "The groups are judged by their atoms' distances, and leave out bonds to metals.", "A label such as C1 counts that element's sites, in the structure's order.", "The formation energy is relative to fcc Cu, graphite, N₂ molecules, H₂ molecules, orthorhombic S₈ and Cl₂ molecules.", "Our list of phases has no other structure of this formula, so none was compared.", "r²SCAN binds monovalent Cu in halides too weakly against divalent Cu and the metal, by 0.3 to 0.5 eV for each Cu atom in our tests against measurement. So it makes the real CuCl, CuBr and CuI unstable, and halides with less Cu too stable.", "Without a U, the gap in r²SCAN+rVV10 of a compound with moments on an open d shell can be several times too narrow.", "r²SCAN+rVV10 can choose the wrong magnetic order, or give one to a crystal that really has none."], "structure": {"cell": {"a": 7.845, "b": 11.911, "c": 7.061, "beta": 100.09}, "sites": [["Cu", "4e", 0.2284, 0.2361, 0.1887], ["C", "4e", 0.203, 0.5521, 0.7496], ["C", "4e", 0.2382, 0.5065, 0.5667], ["C", "4e", 0.293, 0.0238, 0.7507], ["N", "4e", 0.2289, 0.1001, 0.0164], ["N", "4e", 0.256, 0.1163, 0.8329], ["H", "4e", 0.1215, 0.6266, 0.7219], ["H", "4e", 0.139, 0.0106, 0.325], ["H", "4e", 0.3233, 0.5791, 0.841], ["H", "4e", 0.3215, 0.023, 0.6067], ["S", "4e", 0.2923, 0.5921, 0.3906], ["Cl", "4e", 0.0188, 0.1914, 0.4568], ["Cl", "4e", 0.458, 0.1728, 0.4047]], "relaxed_in": "r²SCAN+rVV10", "before_relaxation": {"source": "a measured one from the Crystallography Open Database", "space_group": "P2_1/c", "cell": {"a": 8.155, "b": 11.92, "c": 7.11, "beta": 99.74}, "sites": [["Cu", "4e", 0.2363, 0.2368, 0.1903], ["C", "4e", 0.207, 0.5556, 0.7495], ["C", "4e", 0.241, 0.5094, 0.5658], ["C", "4e", 0.2905, 0.0195, 0.7517], ["N", "4e", 0.2354, 0.0972, 0.0198], ["N", "4e", 0.2605, 0.113, 0.8339], ["H", "4e", 0.1124, 0.6047, 0.7255], ["H", "4e", 0.1844, 0.0048, 0.3307], ["H", "4e", 0.3023, 0.5969, 0.811], ["H", "4e", 0.3128, 0.0163, 0.6277], ["S", "4e", 0.2856, 0.5961, 0.3895], ["Cl", "4e", 0.0335, 0.1928, 0.4625], ["Cl", "4e", 0.4543, 0.1743, 0.4055]]}}, "values": {"formation_energy_eV_per_atom": -0.189, "energy_above_hull_meV_per_atom": 258, "cohesive_energy_eV_per_atom": 4.18, "band_gap_eV": 1.48, "gap_is_direct": false, "least_direct_gap_eV": 1.51, "density_g_per_cm3": 2.4, "volume_Å3_per_atom": 12.49, "magnetic_order": "antiferromagnetic", "kind_of_order_is_decided_in_this_method": true, "net_moment_μB_per_formula_unit": 0.0, "covalent_groups_of_non_metals_per_formula_unit": {"C3H4N2S": 1}, "dimensions_of_bonding": 1, "is_polar": false, "nearest_neighbours_Å": {"C–H": 1.08, "C–N": 1.3, "C–S": 1.7, "Cu–N": 2.02, "Cu–Cl": 2.27}, "neighbours": {"Cu": "2 N at 2.02 and 2.03 Å (170° apart) and 4 Cl (2 at 2.27 to 2.28, 1 at 2.77 and 1 at 3.12 Å) [CuN₂Cl₄ octahedron, uneven bonds, angles 80 to 109°; 2 more N at 2.93 to 3.03 Å]", "C1": "3 H at 1.09 Å and 1 C at 1.47 Å", "C2": "1 N at 1.32 Å, 1 C at 1.47 Å (N–C–C 126°) and 1 S at 1.72 Å", "C3": "1 H at 1.08 Å, 1 N at 1.30 Å and 1 S at 1.70 Å (N–C–S 114°)", "N1 and N2": "1 C at 1.30 to 1.32 Å, 1 N at 1.36 Å (C–N–N 112 to 113°) and 1 Cu at 2.02 to 2.03 Å", "H1, H2, H3 and H4": "1 C at 1.08 to 1.09 Å", "S": "2 C at 1.70 and 1.72 Å (88° apart)", "Cl1": "2 Cu at 2.28 and 2.77 Å (89° apart)", "Cl2": "2 Cu at 2.27 and 3.12 Å (81° apart)"}, "shortest_distances_of_other_pairs_Å": {"Cu–C": 2.92, "Cu–Cu": 3.55}, "lowest_mixture_of_other_formulas": [{"formula": "NH4Cl", "space_group": "P-43m", "share_of_atoms": 0.462, "formation_energy_eV_per_atom": -0.706, "structure_is_from": "the Materials Project"}, {"formula": "C", "share_of_atoms": 0.231}, {"formula": "CuCl2", "space_group": "C2/m", "share_of_atoms": 0.115, "formation_energy_eV_per_atom": -0.804, "structure_is_from": "the Materials Project"}, {"formula": "CuS2", "space_group": "Pnnm", "share_of_atoms": 0.115, "formation_energy_eV_per_atom": -0.214, "structure_is_from": "the Materials Project"}, {"formula": "N2", "space_group": "P4_2/mnm", "share_of_atoms": 0.077, "formation_energy_eV_per_atom": -0.047, "structure_is_from": "the Materials Project"}], "energy_above_that_mixture_meV_per_atom": 258}, "measured": ["Measured at an unlisted temperature: a = 8.155 Å, b = 11.920 Å, c = 7.110 Å and β = 99.74° (Song et al., Inorganic Chemistry, 2003; COD 4313388). The relaxed volume is 4.6% smaller. In the measured cell, the relaxed fractional coordinates put every atom but H within 0.13 Å of its measured place, and every H within 0.38 Å. A measured place of H is often rough, above all where it was found with X-rays, which hardly see H and put it too near the atom that it is bonded to.", "Measured: volume 13.10 Å³/atom (293 K, diffraction)."], "notes_on_the_results": {"notes": ["DFT reaches this structure both by itself and after a learned potential has taken the relaxation's first steps. No distortion of lower symmetry was looked for, except any that an order of spins or orbitals brings, so the crystal may be unstable against one.", "Through its 2 N and 4 Cl, Cu shares edges with 2 Cu. That count leaves out C and S.", "The strongest bonds, judged by their lengths, form chains, and the shortest contact between those is H–Cl at 2.52 Å. Between atoms other than H it is S–Cl at 3.25 Å.", "The relaxed crystal is itself among the listed phases, and the Materials Project or the COD lists a sample in its space group.", "The band gap is indirect, from a point near k = (0, 0.33, 0) to the zone-boundary point k = (0.5, 0, −0.5). The least direct gap lies at the zone-boundary point k = (0.5, 0, −0.5). Here k is in the reciprocal axes of the conventional cell."]}, "run_times": {"relaxation_and_ground_state": ["The learned potential PET-MAD, first guess at the structure, which DFT may not use (52 atoms): 26 s on 4 vCPUs (AMD EPYC).", "r²SCAN+rVV10 single point, 18 runs: from 8 s to 24 s (both of those: 52 atoms, 12 k-points, spin-polarised, light settings) on 16 vCPUs (AMD EPYC), summing to 4.7 min.", "r²SCAN+rVV10 relaxation, 6 runs (52 atoms, spin-polarised): from 20 s (20 k-points, 2 steps) to 1.7 min (60 k-points, 4 steps) on 16 vCPUs (AMD EPYC), summing to 6.0 min.", "r²SCAN+rVV10 single point with band energies, 3 runs (52 atoms, 60 k-points, spin-polarised): from 64 s (bands at 10 k-points) to 2.0 min (bands at 69 k-points) on 16 vCPUs (AMD EPYC), summing to 4.8 min.", "Together these used 4.1 vCPU-hours."]}}